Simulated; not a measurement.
{"material": "amorphous SiO₂/largely crystalline HfO₂ with an oxide layer of 75% P and 25% Zr", "family": "dipole layers between amorphous silica and largely crystalline hafnia", "design": {"dopant": "Zr", "codopant": "P", "share": 75}, "added_cations_1e14_per_cm2": {"P": 5.44, "Zr": 1.81}, "method": "Learned potentials made this structure. NEP89 quenched the two films, and PET-MAD relaxed them, and then, with every mass set to 25 u, melted the middle of the stack at 5000 K, held it at 3200 K for 4.5 ps, cooled it to 1400 K in 9 ps and then to 100 K, and relaxed it. r²SCAN at 500 eV (PAW, Γ point, dipole correction) then relaxed it for up to 12 steps, towards 0.12 eV/Å. Atoms tagged 0 stayed where the potentials put them, and those tagged 2 moved as one body. The undoped stacks' and crystalline oxides' values were calculated beforehand in the DFT code, with the same PAW files. A threshold shift is the vacuum step of a blank, which is the same stack with a layer of HfO₂, less this stack's. In trials with P alone, no chain of bonds joined the silica to the hafnia in 3 of 16 cells. The shift of such a cell is that of two separate faces with the oxide between them, and not of a bonded gate stack.", "check_against_measurements": "This method missed its check: for six elements, differences between mean shifts were 0.32 V off, where 0.25 was allowed and predicting no change gives 0.44. That supports a large change's direction, and not its size. The other quantities are unchecked. No measured shift was compared for P. No measured shift was compared for Zr.", "limits": "There is no silicon channel, gate metal or fixed charge, and the layer was put at the interface by hand. The potentials have no explicit long-range electrostatics. PET-MAD's energies favour large dipoles more than r²SCAN's do, so it probably exaggerates differences between layers. The slab's free faces can set its gap. The melt's height is fixed by an assumed volume for each oxide, which the added thickness mostly repeats.", "note": "This is one small glass. Its step scatters from glass to glass by 0.6 to 1.2 V, depending on the layer, so only the mean of many is a prediction. A state's shares are as the DFT code divides it among the atoms, and another division would give other shares.", "zero_of_the_shifts": "The blank only adds HfO₂ to HfO₂, which should shift nothing, yet its vacuum step lies 0.26 ± 0.05 V from that of the stack with no layer, for an unknown cause. So the zero of these shifts is unsure by about that much, and those from the blank were mostly more negative than the measured ones.", "threshold_shift_of_all_cells_V": {"mean": -0.471, "standard_error": 0.108, "cells": 128, "mean_from_the_stack_with_no_layer": -0.206}, "r2SCAN": {"vacuum_step_hafnia_less_silica_eV": -2.748, "slab_gap_eV": 3.413, "highest_filled_state_shares": {"Si": 0.01, "O": 0.94, "Hf": 0.0, "P": 0.04, "Zr": 0.01}, "lowest_empty_state_shares": {"Si": 0.0, "O": 0.39, "Hf": 0.61, "P": 0.0, "Zr": 0.0}, "threshold_shift_V": 0.907, "largest_force_left_eV_per_angstrom": 0.088, "dopants": {"P": {"effective_coordination_number": 3.88, "oxygen_bond_angstrom": 1.536, "share_of_its_oxygens_on_Si": 0.18, "share_of_its_oxygens_on_Hf": 0.45}, "Zr": {"effective_coordination_number": 4.51, "oxygen_bond_angstrom": 2.032, "share_of_its_oxygens_on_Si": 0.12, "share_of_its_oxygens_on_Hf": 0.38}}, "Si_O_Si_bridges": 45, "oxygens_on_one_Si": 6, "O_O_bonds": 0}, "structure_from_the_learned_potentials": {"cell_angstrom": [10.5, 10.5, 30.0], "elements": "Si O O O O Si Si O O O Si O Si O O Si Si O Si Si O O O O O O O Si O O Si O O O O O O O Si O Si Si O O Si O Si O O O O Si O O O O Si O O O Si O O Si O O Si O O Si Si Si O O O O Hf O O Hf Hf O O O O O Hf O O O O O Hf O O O Hf O O O O O O Hf O O Hf Hf Hf O O O O O Hf O O Hf Hf Hf O O Hf O O Hf O O O O Hf Hf O O Hf O Hf O Hf Hf O Hf Hf O O O O O O P O O O O P O O O P P O P Zr O Zr O P O O O O", "tags": "111110100100100011010101010011010011110010011010100100100001111001011011112111211211121112121122212211112122121221111112222221212122112222122222111111111111111111111111111", "positions_angstrom": [[8.32, 0.768, 14.392], [6.775, 9.31, 11.918], [2.168, 8.276, 11.25], [8.455, 9.705, 14.922], [5.966, 3.998, 15.633], [1.683, 9.349, 5.876], [9.172, 6.861, 9.539], [3.358, 4.165, 8.471], [4.925, 0.256, 5.633], [8.311, 8.064, 10.172], [9.61, 0.079, 6.06], [5.833, 0.377, 8.1], [3.583, 1.783, 11.267], [0.012, 7.313, 8.752], [5.95, 8.423, 5.304], [5.747, 9.278, 8.37], [8.458, 2.198, 10.017], [2.594, 2.962, 11.771], [7.364, 8.308, 6.148], [6.432, 2.03, 12.401], [2.105, 6.207, 7.719], [0.457, 4.243, 12.322], [8.967, 1.576, 5.882], [9.562, 1.13, 13.413], [4.511, 8.769, 7.424], [5.291, 9.157, 9.965], [7.072, 8.589, 7.731], [4.584, 9.181, 5.83], [9.381, 0.992, 10.645], [3.262, 0.183, 11.268], [1.116, 0.447, 8.181], [4.889, 1.802, 12.158], [8.209, 4.13, 6.572], [3.106, 8.949, 5.152], [7.962, 7.197, 12.763], [2.645, 5.775, 12.179], [7.114, 2.14, 10.938], [7.06, 0.935, 13.404], [8.014, 2.541, 6.804], [8.266, 6.064, 8.472], [8.084, 8.451, 11.719], [0.682, 6.831, 7.347], [0.907, 7.991, 6.269], [0.967, 0.087, 12.1], [5.194, 9.088, 11.717], [1.533, 2.036, 8.166], [9.891, 0.316, 12.048], [8.243, 2.182, 8.376], [1.6, 4.826, 10.074], [2.145, 10.183, 7.187], [6.48, 2.259, 6.396], [1.911, 9.85, 11.03], [10.131, 0.107, 7.617], [10.202, 5.732, 6.691], [6.265, 8.569, 15.166], [7.892, 6.78, 5.979], [8.597, 5.654, 6.922], [3.987, 2.076, 7.206], [8.492, 9.428, 5.74], [9.701, 6.045, 10.815], [1.906, 4.43, 11.639], [3.584, 6.533, 9.836], [9.205, 3.571, 10.408], [5.31, 1.259, 6.837], [0.48, 10.253, 5.181], [3.784, 1.997, 9.703], [3.064, 2.584, 8.404], [1.286, 10.207, 9.592], [4.618, 7.58, 11.936], [2.675, 5.5, 9.039], [3.243, 7.031, 11.347], [9.602, 4.627, 11.554], [4.195, 4.355, 13.854], [7.326, 3.171, 17.88], [1.925, 9.278, 23.034], [0.098, 5.066, 21.086], [9.209, 2.669, 17.189], [1.827, 4.61, 19.451], [8.924, 9.278, 23.032], [5.234, 6.811, 20.716], [8.996, 1.454, 20.724], [3.675, 8.952, 24.847], [4.053, 3.185, 17.773], [0.16, 0.23, 21.183], [5.414, 0.557, 18.958], [1.921, 1.305, 22.832], [3.985, 9.307, 18.9], [0.312, 7.819, 21.297], [0.544, 2.637, 20.512], [5.424, 4.026, 23.032], [7.143, 0.462, 21.071], [8.925, 4.03, 23.036], [1.937, 1.036, 20.716], [5.354, 5.545, 19.168], [3.674, 1.259, 24.787], [0.173, 6.511, 24.797], [3.676, 10.391, 23.316], [5.665, 3.248, 20.163], [7.175, 6.51, 24.792], [1.926, 4.03, 23.031], [8.217, 6.093, 18.768], [5.744, 8.526, 19.733], [3.398, 7.835, 20.329], [5.237, 1.428, 20.755], [0.177, 3.7, 24.846], [3.348, 2.482, 20.611], [5.424, 7.806, 24.422], [0.173, 10.393, 23.317], [3.903, 4.094, 19.503], [7.173, 3.7, 24.848], [8.256, 3.232, 20.67], [0.174, 8.954, 24.846], [8.922, 1.306, 22.836], [7.522, 9.404, 17.196], [7.235, 4.457, 19.51], [4.647, 9.136, 17.163], [8.644, 0.967, 18.827], [7.248, 9.89, 19.079], [9.12, 7.005, 20.553], [8.924, 7.806, 24.423], [8.926, 6.557, 22.838], [3.676, 6.51, 24.794], [5.424, 2.554, 24.422], [5.422, 1.305, 22.836], [0.174, 1.26, 24.789], [1.698, 6.786, 20.512], [7.172, 8.951, 24.847], [3.672, 10.498, 21.107], [5.422, 6.553, 22.839], [2.238, 0.347, 18.721], [8.924, 2.555, 24.422], [1.923, 7.807, 24.426], [9.959, 4.004, 18.818], [7.162, 5.844, 21.134], [0.175, 5.145, 23.323], [5.425, 9.276, 23.03], [3.675, 5.144, 23.321], [7.175, 1.259, 24.793], [9.586, 6.228, 17.264], [7.175, 5.142, 23.32], [1.923, 6.557, 22.842], [1.924, 2.555, 24.418], [7.176, 10.393, 23.319], [3.674, 3.701, 24.846], [0.677, 7.25, 16.414], [0.578, 1.656, 17.316], [8.424, 8.706, 20.08], [8.346, 1.722, 15.691], [9.323, 9.321, 12.202], [7.616, 8.717, 15.82], [0.137, 6.703, 19.066], [2.394, 8.103, 18.041], [9.51, 4.459, 16.423], [8.389, 7.414, 16.048], [1.714, 8.32, 16.679], [0.861, 9.703, 16.927], [4.625, 9.715, 13.16], [2.757, 0.719, 16.266], [7.308, 5.793, 12.564], [5.612, 4.323, 14.169], [2.634, 8.554, 15.505], [0.464, 4.068, 19.937], [5.62, 2.46, 16.857], [6.443, 5.678, 13.892], [4.471, 9.736, 15.204], [3.658, 5.444, 21.175], [1.639, 0.569, 17.232], [5.378, 0.95, 15.694], [6.615, 5.576, 11.295], [6.505, 3.369, 13.304], [8.528, 4.815, 12.775]]}, "structure_after_r2SCAN": {"cell_angstrom": [10.5, 10.5, 30.0], "elements": "Si O O O O Si Si O O O Si O Si O O Si Si O Si Si O O O O O O O Si O O Si O O O O O O O Si O Si Si O O Si O Si O O O O Si O O O O Si O O O Si O O Si O O Si O O Si Si Si O O O O Hf O O Hf Hf O O O O O Hf O O O O O Hf O O O Hf O O O O O O Hf O O Hf Hf Hf O O O O O Hf O O Hf Hf Hf O O Hf O O Hf O O O O Hf Hf O O Hf O Hf O Hf Hf O Hf Hf O O O O O O P O O O O P O O O P P O P Zr O Zr O P O O O O", "tags": "111110100100100011010101010011010011110010011010100100100001111001011011112111211211121112121122212211112122121221111112222221212122112222122222111111111111111111111111111", "positions_angstrom": [[8.419, 1.003, 14.27], [6.803, 9.349, 11.888], [2.164, 8.29, 11.268], [8.625, 9.957, 14.808], [6.151, 4.098, 15.448], [1.683, 9.349, 5.876], [9.171, 6.879, 9.531], [3.358, 4.165, 8.471], [4.925, 0.256, 5.633], [8.385, 8.137, 10.159], [9.61, 0.079, 6.06], [5.833, 0.377, 8.1], [3.582, 1.788, 11.257], [0.012, 7.313, 8.752], [5.95, 8.423, 5.304], [5.747, 9.278, 8.37], [8.477, 2.249, 9.981], [2.602, 2.968, 11.786], [7.364, 8.308, 6.148], [6.426, 2.123, 12.303], [2.105, 6.207, 7.719], [0.461, 4.252, 12.32], [8.967, 1.576, 5.882], [9.643, 1.367, 13.28], [4.511, 8.769, 7.424], [5.291, 9.154, 9.957], [7.072, 8.589, 7.731], [4.584, 9.181, 5.83], [9.47, 1.088, 10.57], [3.295, 0.18, 11.226], [1.116, 0.447, 8.181], [4.89, 1.813, 12.146], [8.209, 4.13, 6.572], [3.106, 8.949, 5.152], [8.111, 7.324, 12.774], [2.645, 5.787, 12.174], [7.105, 2.136, 10.846], [7.118, 1.103, 13.339], [8.014, 2.541, 6.804], [8.266, 6.064, 8.472], [8.155, 8.558, 11.692], [0.682, 6.831, 7.347], [0.907, 7.991, 6.269], [1.03, 0.147, 12.094], [5.231, 9.094, 11.667], [1.533, 2.036, 8.166], [9.969, 0.448, 11.978], [8.243, 2.182, 8.376], [1.601, 4.82, 10.075], [2.145, 10.183, 7.187], [6.48, 2.259, 6.396], [1.933, 9.862, 11.017], [10.131, 0.107, 7.617], [10.202, 5.732, 6.691], [6.44, 8.775, 15.051], [7.892, 6.78, 5.979], [8.597, 5.654, 6.922], [3.987, 2.076, 7.206], [8.492, 9.428, 5.74], [9.743, 6.089, 10.814], [1.912, 4.436, 11.638], [3.58, 6.537, 9.845], [9.167, 3.636, 10.416], [5.31, 1.259, 6.837], [0.48, 10.253, 5.181], [3.793, 2.019, 9.704], [3.064, 2.584, 8.404], [1.282, 10.198, 9.59], [4.616, 7.609, 11.94], [2.675, 5.5, 9.039], [3.242, 7.049, 11.349], [9.62, 4.677, 11.548], [4.211, 4.508, 13.875], [7.513, 3.554, 17.681], [2.112, 9.789, 22.76], [0.311, 5.525, 20.791], [9.356, 3.006, 16.928], [2.047, 5.122, 19.143], [9.11, 9.789, 22.759], [5.431, 7.267, 20.468], [9.181, 1.934, 20.454], [3.862, 9.463, 24.573], [4.255, 3.526, 17.582], [0.352, 0.748, 20.921], [5.637, 1.063, 18.667], [2.108, 1.816, 22.559], [4.148, 9.753, 18.771], [0.514, 8.284, 20.996], [0.752, 3.124, 20.126], [5.611, 4.537, 22.759], [7.326, 0.964, 20.818], [9.112, 4.541, 22.762], [2.123, 1.547, 20.442], [5.53, 6.028, 18.884], [3.861, 1.77, 24.513], [0.36, 7.022, 24.524], [3.863, 10.902, 23.042], [5.852, 3.748, 19.97], [7.361, 7.021, 24.518], [2.112, 4.541, 22.758], [8.39, 6.511, 18.505], [5.935, 9.038, 19.599], [3.627, 8.339, 20.213], [5.425, 1.918, 20.487], [0.364, 4.211, 24.572], [3.541, 2.973, 20.346], [5.611, 8.316, 24.149], [0.36, 10.904, 23.044], [4.099, 4.574, 19.216], [7.36, 4.211, 24.574], [8.535, 3.739, 20.331], [0.36, 9.464, 24.572], [9.109, 1.817, 22.562], [7.717, 9.61, 17.059], [7.393, 4.91, 19.216], [4.831, 9.432, 17.083], [8.819, 1.383, 18.581], [7.44, 10.303, 18.855], [9.306, 7.452, 20.281], [9.11, 8.317, 24.15], [9.112, 7.068, 22.565], [3.862, 7.021, 24.521], [5.61, 3.065, 24.148], [5.609, 1.816, 22.563], [0.361, 1.771, 24.515], [1.89, 7.306, 20.136], [7.359, 9.462, 24.573], [3.866, 11.006, 20.832], [5.609, 7.064, 22.565], [2.414, 0.738, 18.48], [9.111, 3.066, 24.148], [2.11, 8.318, 24.153], [10.231, 4.534, 18.436], [7.348, 6.289, 20.878], [0.361, 5.656, 23.05], [5.612, 9.787, 22.757], [3.862, 5.654, 23.048], [7.362, 1.77, 24.52], [9.789, 6.469, 17.022], [7.362, 5.653, 23.047], [2.11, 7.068, 22.568], [2.111, 3.066, 24.145], [7.362, 10.904, 23.046], [3.861, 4.212, 24.573], [0.905, 7.482, 16.262], [0.712, 1.934, 17.028], [8.613, 9.173, 19.895], [8.426, 1.974, 15.554], [9.342, 9.489, 12.18], [7.799, 8.946, 15.672], [0.269, 7.144, 18.801], [2.53, 8.388, 18.002], [9.633, 4.741, 16.085], [8.603, 7.662, 15.844], [1.897, 8.57, 16.587], [1.045, 9.954, 16.782], [4.688, 9.794, 13.09], [2.892, 0.98, 16.004], [7.408, 5.956, 12.506], [5.654, 4.465, 14.042], [2.868, 8.762, 15.46], [0.679, 4.576, 19.61], [5.804, 2.642, 16.764], [6.442, 5.84, 13.755], [4.649, 9.948, 15.083], [3.857, 5.912, 20.907], [1.787, 0.866, 16.986], [5.555, 1.153, 15.579], [6.787, 5.831, 11.188], [6.452, 3.555, 13.049], [8.556, 4.912, 12.775]]}, "run_times": ["melt and quench of 2 cells with the learned potential PET-MAD, 64 runs (171 atoms): 2,041 to 5,690 s each on 4 vCPUs (AMD EPYC, Intel Xeon).", "r²SCAN relaxation, 128 runs (171 atoms): 149 to 889 s each on 16 vCPUs (AMD EPYC, Intel Xeon).", "HSE06 single point, 4 runs (171 atoms): 454 to 640 s each on 16 vCPUs (AMD EPYC, Intel Xeon)."]}